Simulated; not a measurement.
{"formula": "Rh4IrPt3", "space_group": "C2/m", "property": "Mössbauer parameters", "of": {"nucleus": "193Ir"}, "method": {"name": "r²SCAN", "program": "dft", "known_error": "These runs use's own PAW data, which differ from the ground state's."}, "notes": ["Spin–orbit coupling is left out, which can move the gradients at and beside Ir and Pt. In our tests it moved some heavy elements' by next to nothing, and Bi's in Bi₂Se₃ by over half.", "Where the asymmetry is near 1, the signs and Vzz's axis say little."], "values": {"sites": {"Ir": {"isomer_shift_mm_per_s": 0.26, "quadrupole_splitting_mm_per_s": -0.22, "Vzz_1e21_V_per_m2": -1.28, "asymmetry": 0.86, "Vzz_axis": "along c"}}}, "structure": {"cell": {"a": 8.628, "b": 3.852, "c": 7.725, "beta": 116.6}, "sites": [["Rh", "4i", 0.2501, 0, 0.3728], ["Rh", "4i", 0.25, 0, 0.8772], ["Ir", "2a", 0, 0, 0], ["Pt", "2c", 0, 0, 0.5], ["Pt", "4i", 0.4984, 0, 0.7544]], "relaxed_in": "r²SCAN", "starting_structure": "a calculated one from the Alexandria database"}, "ground_state": {"method": "r²SCAN", "program": "dft", "energy_above_hull_meV_per_atom": 18, "magnetic_order": "none"}, "notes_on_the_results": {"notes": ["The parameters are for atoms at rest. Velocities are for the γ ray of 73 keV. The splitting has the sign of eQVzz, for the ground level's tabulated quadrupole moment Q of +751 mb (Stone, IAEA, INDC(NDS)-0833, 2021).", "At Ir, a coarser mesh of k-points changes the quadrupole splitting by 0.02 mm/s.", "By Löwdin's projections in the DFT code, Ir's d orbitals hold 7.82 electrons, and dxy + dx²−y² − (dxz + dyz)/2 − dz² is 0.00, with z along the axis of Vzz. These counts move charge from anions to cations, so they compare only between sites with like neighbours, and to about 0.03 electron. A positive imbalance makes Vzz more positive, but uneven p orbitals, which aren't counted, often outweigh it.", "The isomer shift is against Ir metal, from the density at the nucleus by a straight line that is fitted to the measured shifts of 7 sites. So few sites make the known error itself unsure, and five of them are complex ions, which we calculated in salts of our own choice."]}, "run_times": {"this_property": ["r²SCAN single point with electric field gradients (8 atoms, 3,600 k-points): 37 s on 16 vCPUs (Intel Xeon).", "r²SCAN single point with electric field gradients on a coarser k-mesh as a check (8 atoms, 1,728 k-points): 2.6 min on 4 vCPUs (Intel Xeon).", "r²SCAN single point (8 atoms, 810 k-points): 17 s on 16 vCPUs (AMD EPYC).", "Together these used 25 vCPU-minutes."]}}